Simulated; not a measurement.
{"formula": "CdZnS2", "space_group": "Pmn2_1", "property": "band gap under pressure", "method": {"name": "r²SCAN, from cells of slightly less and more volume with the shape and atoms relaxed, at 0 K", "program": "dft", "known_error": "In our tests of r²SCAN on nine mostly stiff crystals without moments, the gap's dE/d ln V was on average 1.0 eV from the measured one and its dE/dP 7 meV per GPa, though a soft crystal's error per GPa can be many times that."}, "notes": ["The remaining notes are on the crystal's structure and ground state.", "The gap in r²SCAN is typically 20 to 30% too narrow, by our tests."], "structure": {"cell": {"a": 3.956, "b": 6.984, "c": 6.455}, "sites": [["Cd", "2a", 0, 0.0945, 0], ["Zn", "2a", 0, 0.4223, 0.4976], ["S", "2a", 0, 0.1053, 0.608], ["S", "2a", 0, 0.4367, 0.1322]], "relaxed_in": "r²SCAN", "starting_structure": "a calculated one from the Alexandria database"}, "values": {"gap_slope_with_pressure_meV_per_GPa": 43.4, "gap_slope_with_log_volume_eV": -2.93, "least_direct_gap_slope_with_log_volume_eV": -2.93, "hydrostatic_bulk_modulus_GPa": 67.6}, "measured": ["Measured on Cd0.5Zn0.5S (alloy): pressure slope of the gap 53 meV/GPa."], "ground_state": {"method": "r²SCAN", "program": "dft", "energy_above_hull_meV_per_atom": 21, "band_gap_eV": 1.98, "magnetic_order": "none"}, "notes_on_the_results": {"notes": ["With 2% less and more volume (steps of 0.02 in ln V), and the shape and atoms relaxed, the pressure changes by +1.41 and −1.29 GPa, which is a bulk modulus of 67.6 GPa. Each 1% of volume changes a by 0.38%, b by 0.28% and c by 0.34%.", "The r²SCAN gap changes by +59 meV when squeezed and by −59 meV when stretched, so dE/d ln V is −2.93 eV and dE/dP is 43.4 meV per GPa.", "The gap stays direct, so the least direct gap has nearly the same slope.", "The remaining notes are on the crystal's structure and ground state.", "Another structure of this formula, one built by analogy in space group I-42d, lies 13 meV per atom below the crystal."]}, "run_times": {"this_property": ["r²SCAN relaxation in a fixed cell, 6 runs (8 atoms, 224 k-points): from 9 s (2 steps) to 14 s (4 steps) on 16 vCPUs (AMD EPYC), summing to 70 s.", "r²SCAN single point with band energies, 3 runs (8 atoms, 54 k-points, bands at 58 k-points): 13 to 16 s each on 4 vCPUs (AMD EPYC), summing to 44 s.", "Together these used 22 vCPU-minutes."]}}